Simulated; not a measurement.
{"formula": "Cu3MgMn4O12", "space_group": "Im-3", "property": "orbital make-up of the electronic states", "method": {"name": "r²SCAN+U (U = 3 eV on Cu and 1.7 eV on Mn), with Löwdin's projections of the states", "program": "our DFT code", "known_error": "In our tests on eleven compounds of Cr to Ni, VASP's U, which acts on other orbitals than our DFT code's, gave the d states 1 to 9 points more of the valence edge, in one made the lowest empty state another band's, and moved the d states' centre up by up to 0.4 eV and the anion's p down by up to 0.6 in the five where those were compared, while another choice of orbitals often changes a share by 10 to 60% of itself."}, "notes": ["Our DFT code projects the states on free atoms' orbitals, made orthogonal by Löwdin's method, and our own script averages over energy, so counts and shares are approximate.", "A shell's centre is the mean energy of the middle 80% of its filled states, over all its element's atoms, and its marks are the means around their 10% and 90% points. Its count includes its share of the bonds, so a formally empty shell has one too.", "What a shell has below the lowest energy that is counted, as in the 2s bands of N, O and F, is left out, so its count can be short.", "Energies are from the valence-band top, and states are counted down to −12 eV. A shell may have gaps between its marks, so its centre is a mean and needn't be a level. Weight in a distant band can pull a mark far out, and the centre too.", "The U lowers the filled states of the shell that it acts on and raises the empty ones, so these figures depend on its size.", "The shares of the highest filled and the lowest empty state are means over any states that are degenerate with them. Those within 0.3 eV can differ, since a flatter band nearby can outweigh that state.", "The rest of the states lies in shells that aren't named, such as most elements' outer s, or in no orbital, as between the atoms. Most metals' empty p shells aren't projected on, so their neighbours' counts and shares take in part of that weight.", "The remaining notes are on the crystal's structure and ground state.", "In our tests on ten oxides and oxychlorides of divalent Cu, the gap in r²SCAN with a U missed measured ones by 0.4 eV on average, and was from 1.0 too narrow to 0.4 too wide.", "r²SCAN+U can choose the wrong magnetic order, or give one to a crystal that really has none.", "Where Cu is beyond divalent, the gap and the moments can be false: r²SCAN with a U gave both to LaCuO₃, whose films are paramagnetic metals (Wang et al., arXiv:2504.07369, 2025)."], "caution": "The crystal's structure or ground state is in some doubt; see the notes after the results.", "values": {"filled_shells": {"Cu 3d": {"electrons_per_atom": 9.2, "centre_eV": -3.44, "lower_mark_eV": -5.8, "upper_mark_eV": -1.7}, "Mn 3d": {"electrons_per_atom": 4.8, "centre_eV": -4.49, "lower_mark_eV": -6.6, "upper_mark_eV": -1.6}, "O 2p": {"electrons_per_atom": 5.0, "centre_eV": -3.47, "lower_mark_eV": -6.3, "upper_mark_eV": -0.9}}, "shares_within_0.3_eV_of_the_valence_band_top_percent": {"O 2p": 70, "Cu 3d": 21, "Mn 3d": 6, "the rest": 3}, "shares_within_0.3_eV_of_the_conduction_band_bottom_percent": {"Mn 3d": 61, "O 2p": 26, "Cu 3d": 1, "the rest": 11}, "shares_of_the_highest_filled_state_percent": {"O 2p": 76, "Cu 3d": 22, "the rest": 2}, "shares_of_the_lowest_empty_state_percent": {"Mn 3d": 65, "O 2p": 20, "Cu 3d": 1, "the rest": 13}, "other_spins_edge_below_the_valence_band_top_eV": 0.43, "other_spins_edge_above_the_conduction_band_bottom_eV": 1.31, "top_and_bottom_have_opposite_spins": true}, "structure": {"cell": {"a": 7.165}, "sites": [["Cu", "6b", 0, 0.5, 0.5], ["Mg", "2a", 0, 0, 0], ["Mn", "8c", 0.25, 0.25, 0.25], ["O", "24g", 0, 0.1799, 0.2982]], "relaxed_in": "r²SCAN+U (U = 3 eV on Cu and 1.7 eV on Mn)", "starting_structure": "a calculated one from the Alexandria database"}, "ground_state": {"method": "r²SCAN+U", "program": "our DFT code", "energy_above_hull_meV_per_atom": 63, "magnetic_order": "ferrimagnetic"}, "notes_on_the_results": {"notes": ["The remaining notes are on the crystal's structure and ground state.", "The electrons with a U may settle in several states, and this is the lowest that a search found in this cell."]}, "run_times": {"this_property": ["Our DFT code, r²SCAN+U single point with density of states (20 atoms, 6×6×6 k-mesh, 11×11×11 k-mesh for the density of states, spin-polarised): 47 s on 16 vCPUs (Intel Xeon)."]}}